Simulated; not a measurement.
{"formula": "OsBr5Cl", "space_group": "P-1", "property": "refractive index and optical absorption", "method": {"name": "r²SCAN+rVV10 by independent particles, moved to HSE06's gap, without excitons, local fields, phonons or spin–orbit coupling", "program": "dft", "known_error": "We have no test on magnets, and in our tests on 54 other crystals with direct gaps over 1.2 eV, it missed the refractive index measured below the gap by 3% on average."}, "notes": ["Spin–orbit coupling, which is left out, may change the gap and this spectrum.", "The onsets share the error of HSE06's gap. In our one test on a magnet of a 4d or 5d metal HSE06's gap was about 2 eV wider than the measured one, and in 44 magnetic insulators of 3d metals it missed by 0.7 eV on average.", "The remaining notes are on the crystal's structure and ground state.", "The ground state's two gaps alone don't show whether spin–orbit coupling has inverted the bands.", "Without a U, the gap in r²SCAN+rVV10 of a compound with moments on an open d shell can be several times too narrow.", "The magnetic orders were compared without spin–orbit coupling, which is strong on Os, and can change which is lowest.", "r²SCAN+rVV10 can choose the wrong magnetic order, or give one to a crystal that really has none."], "caution": "Some of these results are doubtful; see the notes after them.", "structure": {"cell": {"a": 6.71, "b": 7.478, "c": 9.076, "alpha": 103.71, "beta": 112.01, "gamma": 86.77}, "sites": [["Os", "1a", 0, 0, 0], ["Os", "1b", 0, 0, 0.5], ["Br", "2i", 0.0568, 0.1467, 0.2954], ["Br", "2i", 0.181, 0.7214, 0.0687], ["Br", "2i", 0.2177, 0.2602, 0.7143], ["Br", "2i", 0.2952, 0.5307, 0.6101], ["Br", "2i", 0.3331, 0.8318, 0.5221], ["Cl", "2i", 0.3222, 0.1365, 0.053]], "relaxed_in": "r²SCAN+rVV10", "starting_structure": "a calculated one from the Alexandria database"}, "values": {"refractive_index_at_long_wavelengths": 3.09, "electronic_permittivity": 9.95, "refractive_index_at_589_nm": 3.22, "refractive_index_at_589_nm_by_polarisation": {"nearly perpendicular to the ab plane": 2.45, "at 14° from a": 2.9, "at 10° from b": 4.27}, "birefringence_at_long_wavelengths": 1.49, "birefringence_at_589_nm": 1.821, "abbe_number": null, "onset_of_direct_absorption_at_1_per_μm_eV": 0.79, "onset_above_band_gap_eV": 0.08, "onset_of_direct_absorption_at_10_per_μm_eV": 0.91, "direct_absorption_at_589_nm_per_μm": 29, "efficiency_of_an_ideal_solar_cell_0.5_μm_thick_by_direct_absorption_percent": 21.7}, "ground_state": {"method": "r²SCAN+rVV10", "program": "dft", "energy_above_hull_meV_per_atom": 70, "magnetic_order": "antiferromagnetic"}, "notes_on_the_results": {"notes": ["Every transition is moved up by 0.48 eV, which makes the least direct gap 0.79 eV, as in HSE06. The band gap in HSE06 is 0.71 eV, and without phonons nothing is absorbed between the two.", "The transition across r²SCAN+rVV10's least direct gap is weak: its Kane energy 2|p|²/m is 0.09 eV, as a mean over polarisations. The first transition at that point whose mean Kane energy is 1 eV or more lies 0.80 eV higher.", "Some polarisation reaches 1 per μm at 0.79 eV, and at 1.26 eV all of them do, a spread of 0.47 eV. The first polarisation lies at 26° from b and the last nearly perpendicular to the bc plane, 89° apart.", "Up to 8 eV, the mean ε₂, smoothed by 0.1 eV, has peaks of 6.2 at 0.9 eV, 9.8 at 2.2 eV and 3.1 at 6.8 eV.", "Light of 589 nm lies above the direct gap, so the index there is the real part of a complex one, which we haven't tested and which can change fast with the wavelength. The mean index doesn't rise from 656 nm to 486, where it is 3.03 and 2.44, so it has no Abbe number.", "The mean indices, the absorption, its onsets and the efficiency are from n and k averaged over the three principal polarisations, whose permittivities are the eigenvalues of the complex tensor. The electronic permittivity is the mean of those eigenvalues in the static limit, and so needn't be the mean index squared. At 589 nm the three polarisations have indices of 2.45, 2.89 and 4.30, and coefficients 4πk/λ of 9.9, 17 and 60 per μm. The principal polarisations aren't all linear here, so their indices differ from those of linear ones, which give the birefringence. The onsets that are given for single polarisations are for linear ones, which needn't be these. Where the polarisations differ much, a real film or powder can be far from their mean, depending on its grains' size and orientation.", "Sunlight (AM1.5G) offers 60.3 mA/cm² above the band gap of 0.71 eV, of which a film 500 nm thick on a mirror, with no reflection at its front, absorbs 55.0 by direct transitions. With only the radiative loss of a perfect absorber with that gap, a film's efficiency would be 21.7%. That is as uncertain as the absorption near the edge.", "The shift exceeds the gap that it corrects, so the strength of the absorption near the edge is uncertain. Where that absorption is strong, the index is uncertain too, even at long wavelengths. In a magnet one shift for all transitions is crude, and those within an ion's own shell, which colour many such crystals, are missing. Local fields would lower the index and the absorption most for light polarised perpendicular to its layers. In our tests on four layered semiconductors, that index less the one within the layers was 0.2 to 0.6 too high, so a large birefringence may be half the real one, and a small one many times too small or of the wrong sign. If p, d or f levels of Os form a band edge, spin–orbit coupling mixes them, which can brighten a weak or forbidden transition, though not one that parity forbids, and can shrink the spread between polarisations."]}, "run_times": {"this_property": ["HSE06 single point with band energies, 3 runs (28 atoms, 12 k-points, spin-polarised): from 1.8 min (bands at 11 k-points) to 3.4 min (bands at 7 k-points) on 32 vCPUs (Intel Xeon), summing to 7.2 min.", "PBEsol+U single point, 2 runs (28 atoms, 4 k-points, spin-polarised): 13 s each on 4 vCPUs (Intel Xeon).", "PBEsol+U search for the lowest filling of the orbitals (28 atoms, 4 k-points, spin-polarised, light settings): 43 s on 4 vCPUs (Intel Xeon).", "r²SCAN+rVV10 single point with independent-particle optics (28 atoms, 140 k-points, 280 bands, k·p interpolation between the k-points, spin-polarised): 14 min on 16 vCPUs (Intel Xeon).", "r²SCAN+rVV10 single point with independent-particle optics (28 atoms, 140 k-points, 1 k-point for the optics, 56 empty bands, spin-polarised): 6.9 min on 16 vCPUs (Intel Xeon).", "Together these used 9.4 vCPU-hours."]}}